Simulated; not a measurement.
{"material": "amorphous SiO₂/largely crystalline HfO₂ with an oxide layer of 75% Mo and 25% Sc", "family": "dipole layers between amorphous silica and largely crystalline hafnia", "design": {"dopant": "Sc", "codopant": "Mo", "share": 75}, "added_cations_1e14_per_cm2": {"Mo": 5.44, "Sc": 1.81}, "method": "Learned potentials made this structure. NEP89 quenched the two films, and PET-MAD relaxed them, and then, with every mass set to 25 u, melted the middle of the stack at 5000 K, held it at 3200 K for 4.5 ps, cooled it to 1400 K in 9 ps and then to 100 K, and relaxed it. r²SCAN at 500 eV (PAW, Γ point, dipole correction) then relaxed it for up to 12 steps, towards 0.12 eV/Å. Atoms tagged 0 stayed where the potentials put them, and those tagged 2 moved as one body. The undoped stacks' and crystalline oxides' values were calculated beforehand in the DFT code, with the same PAW files. A threshold shift is the vacuum step of a blank, which is the same stack with a layer of HfO₂, less this stack's.", "check_against_measurements": "This method missed its check: for six elements, differences between mean shifts were 0.32 V off, where 0.25 was allowed and predicting no change gives 0.44. That supports a large change's direction, and not its size. The other quantities are unchecked. No measured shift was compared for Mo. Measured with Sc alone, in other stacks: −0.05 V for a whole film of its oxide, with fixed charge taken out (Adachi et al., ECS Transactions 11(4), 157, 2007).", "limits": "There is no silicon channel, gate metal or fixed charge, and the layer was put at the interface by hand. The potentials have no explicit long-range electrostatics. PET-MAD's energies favour large dipoles more than r²SCAN's do, so it probably exaggerates differences between layers. The slab's free faces can set its gap. The melt's height is fixed by an assumed volume for each oxide, which the added thickness mostly repeats.", "note": "This is one small glass. Its step scatters from glass to glass by 0.6 to 1.2 V, depending on the layer, so only the mean of many is a prediction. A state's shares are as the DFT code divides it among the atoms, and another division would give other shares.", "zero_of_the_shifts": "The blank only adds HfO₂ to HfO₂, which should shift nothing, yet its vacuum step lies 0.26 ± 0.05 V from that of the stack with no layer, for an unknown cause. So the zero of these shifts is unsure by about that much, and those from the blank were mostly more negative than the measured ones. This layer's mean shift is negative from the blank and positive from the stack with no layer, so the calculation doesn't show which way it moves a threshold.", "threshold_shift_of_all_cells_V": {"mean": -0.142, "standard_error": 0.07, "cells": 127, "mean_from_the_stack_with_no_layer": 0.121}, "r2SCAN": {"vacuum_step_hafnia_less_silica_eV": -2.017, "slab_gap_eV": 2.485, "highest_filled_state_shares": {"O": 0.96, "Si": 0.03, "Hf": 0.01, "Mo": 0.0, "Sc": 0.01}, "lowest_empty_state_shares": {"O": 0.39, "Si": 0.0, "Hf": 0.03, "Mo": 0.58, "Sc": 0.01}, "threshold_shift_V": 0.226, "largest_force_left_eV_per_angstrom": 0.498, "dopants": {"Mo": {"effective_coordination_number": 3.94, "oxygen_bond_angstrom": 1.794, "share_of_its_oxygens_on_Si": 0.04, "share_of_its_oxygens_on_Hf": 0.56}, "Sc": {"effective_coordination_number": 5.18, "oxygen_bond_angstrom": 2.087, "share_of_its_oxygens_on_Si": 0.08, "share_of_its_oxygens_on_Hf": 0.67}}, "Si_O_Si_bridges": 47, "oxygens_on_one_Si": 2, "O_O_bonds": 0}, "structure_from_the_learned_potentials": {"cell_angstrom": [10.5, 10.5, 30.0], "elements": "O O Si O Si O Si O O O O Si O Si O O Si O O O O O O Si O O O O Si O O O Si Si Si O O Si O O Si O Si O O Si Si O O Si O Si Si O Si Si O O O O O O O O O O O Si O O Si Si Hf O O Hf O Hf Hf O O O O O O Hf O Hf O O O O O Hf Hf O Hf Hf O O Hf Hf O O Hf Hf Hf O O Hf O Hf O O O O O O Hf Hf O O O Hf O Hf O O O O O O O O O O O O Hf O O O Hf Hf Mo O Sc O O Mo O O Mo O Sc O O O Mo O O O O Mo O O Mo O O O O O O", "tags": "11100011000100101010111111001111011110100100110001010000101110011011010122222211221222221121222212211121121121211122221212121121112111112112112111111111111111111111111111111", "positions_angstrom": [[7.338, 2.73, 10.258], [3.537, 5.474, 9.852], [0.619, 6.239, 10.821], [10.055, 2.446, 8.893], [4.059, 4.326, 5.942], [10.076, 6.903, 7.734], [3.458, 6.177, 11.317], [8.125, 1.388, 12.509], [9.13, 8.247, 5.856], [6.52, 6.773, 7.697], [8.006, 0.011, 5.788], [4.416, 8.862, 10.461], [5.602, 4.932, 5.877], [1.937, 6.441, 5.635], [1.169, 7.288, 9.684], [5.473, 0.71, 6.525], [6.38, 5.378, 11.803], [7.048, 4.171, 7.929], [7.274, 6.696, 12.12], [9.766, 10.467, 7.641], [9.297, 0.452, 10.141], [5.569, 7.999, 9.775], [3.651, 9.653, 9.267], [2.92, 0.6, 9.327], [4.892, 3.306, 9.251], [9.854, 6.972, 11.532], [3.003, 5.303, 5.097], [2.064, 6.485, 7.26], [8.879, 10.444, 12.759], [7.042, 4.033, 12.504], [2.093, 3.352, 9.281], [4.785, 5.61, 12.12], [3.913, 1.186, 6.369], [8.371, 7.644, 11.36], [6.448, 3.785, 9.374], [4.983, 9.922, 11.537], [1.899, 5.894, 11.794], [9.46, 9.825, 6.151], [6.496, 5.172, 10.203], [7.665, 1.368, 7.982], [1.809, 9.397, 5.892], [8.078, 7.804, 9.753], [6.841, 5.403, 6.874], [6.835, 9.361, 7.901], [8.268, 9.103, 12.094], [0.566, 3.304, 9.856], [6.793, 7.977, 8.756], [0.389, 10.054, 5.367], [3.007, 0.001, 5.659], [4.411, 0.906, 11.943], [3.948, 2.685, 5.65], [3.498, 4.13, 8.976], [1.074, 7.456, 8.095], [0.328, 6.162, 5.33], [9.141, 1.09, 8.657], [9.542, 6.713, 6.208], [10.458, 0.064, 12.317], [3.537, 4.511, 7.423], [3.534, 1.366, 10.632], [5.633, 1.939, 12.053], [0.099, 4.826, 10.161], [3.166, 1.264, 7.814], [1.465, 8.93, 7.455], [0.512, 2.366, 11.192], [3.492, 7.779, 11.181], [2.218, 7.992, 5.13], [5.931, 10.035, 15.85], [7.1, 2.504, 11.873], [8.254, 5.712, 6.094], [1.374, 0.316, 9.811], [6.946, 0.243, 7.031], [0.24, 0.784, 10.885], [9.714, 8.772, 24.466], [2.71, 2.274, 22.897], [7.959, 4.678, 24.893], [7.963, 0.864, 23.378], [9.708, 2.276, 22.894], [4.461, 0.864, 23.381], [4.509, 5.129, 19.53], [7.875, 3.614, 21.006], [2.71, 7.522, 22.881], [0.962, 9.916, 24.898], [3.999, 1.145, 17.56], [7.965, 9.92, 24.899], [9.712, 4.995, 23.078], [6.213, 8.773, 24.47], [6.211, 10.249, 23.088], [0.964, 6.11, 23.361], [2.999, 3.639, 19.036], [6.472, 9.128, 18.805], [4.459, 9.92, 24.903], [9.704, 1.281, 19.444], [9.717, 7.522, 22.878], [2.712, 3.528, 24.479], [6.211, 3.531, 24.474], [7.96, 2.234, 24.85], [2.848, 2.525, 20.858], [9.71, 3.529, 24.476], [9.713, 10.249, 23.082], [8.55, 0.442, 17.205], [4.505, 10.434, 19.209], [2.296, 8.776, 17.015], [4.463, 2.232, 24.854], [0.841, 6.382, 20.983], [6.195, 7.754, 20.719], [0.962, 0.863, 23.376], [9.75, 2.735, 20.816], [9.751, 9.194, 19.153], [0.962, 7.474, 24.837], [9.654, 7.752, 20.74], [0.962, 4.672, 24.894], [1.184, 4.926, 19.261], [6.253, 1.032, 19.272], [8.846, 10.143, 14.399], [6.212, 4.996, 23.073], [7.965, 7.48, 24.832], [6.207, 2.275, 22.894], [2.714, 4.993, 23.08], [2.642, 7.739, 20.715], [7.963, 6.113, 23.359], [2.592, 1.105, 19.456], [4.463, 4.677, 24.895], [6.145, 6.326, 19.3], [2.712, 8.771, 24.469], [0.945, 1.203, 21.325], [8.053, 10.454, 19.517], [0.958, 2.229, 24.851], [1.146, 3.679, 20.891], [5.606, 2.499, 15.925], [4.465, 6.415, 21.247], [6.214, 7.526, 22.88], [4.487, 1.106, 21.171], [7.328, 4.63, 16.498], [2.591, 6.925, 16.326], [0.137, 8.87, 16.448], [9.723, 4.348, 19.432], [4.466, 7.479, 24.832], [1.008, 3.328, 17.792], [6.243, 2.406, 20.791], [2.712, 10.247, 23.085], [7.992, 6.397, 21.253], [4.598, 3.698, 20.996], [4.462, 6.112, 23.359], [0.838, 10.429, 19.739], [9.643, 7.349, 17.337], [7.912, 1.092, 21.243], [4.125, 0.899, 15.296], [4.634, 4.978, 17.295], [2.329, 9.084, 19.073], [6.116, 8.668, 16.879], [2.588, 2.286, 15.875], [8.792, 6.854, 18.924], [9.722, 0.078, 15.974], [1.124, 0.483, 17.537], [7.875, 5.119, 19.638], [3.878, 4.845, 14.685], [10.411, 1.51, 15.463], [9.418, 6.197, 16.154], [2.198, 2.021, 17.538], [3.659, 7.417, 13.827], [4.456, 8.881, 20.621], [2.923, 9.878, 15.64], [3.746, 0.908, 13.383], [3.942, 6.46, 15.184], [4.37, 8.853, 17.687], [6.268, 3.663, 18.93], [5.96, 3.797, 17.039], [0.656, 6.727, 18.11], [5.593, 7.196, 15.941], [0.902, 8.914, 21.119], [2.846, 6.248, 19.324], [7.912, 8.32, 16.827], [7.905, 8.945, 20.918]]}, "structure_after_r2SCAN": {"cell_angstrom": [10.5, 10.5, 30.0], "elements": "O O Si O Si O Si O O O O Si O Si O O Si O O O O O O Si O O O O Si O O O Si Si Si O O Si O O Si O Si O O Si Si O O Si O Si Si O Si Si O O O O O O O O O O O Si O O Si Si Hf O O Hf O Hf Hf O O O O O O Hf O Hf O O O O O Hf Hf O Hf Hf O O Hf Hf O O Hf Hf Hf O O Hf O Hf O O O O O O Hf Hf O O O Hf O Hf O O O O O O O O O O O O Hf O O O Hf Hf Mo O Sc O O Mo O O Mo O Sc O O O Mo O O O O Mo O O Mo O O O O O O", "tags": "11100011000100101010111111001111011110100100110001010000101110011011010122222211221222221121222212211121121121211122221212121121112111112112112111111111111111111111111111111", "positions_angstrom": [[7.199, 2.692, 10.278], [3.533, 5.48, 9.848], [0.583, 6.241, 10.805], [10.055, 2.446, 8.893], [4.059, 4.326, 5.942], [10.076, 6.903, 7.734], [3.423, 6.182, 11.305], [8.035, 1.395, 12.464], [9.13, 8.247, 5.856], [6.52, 6.773, 7.697], [8.006, 0.011, 5.788], [4.399, 8.868, 10.456], [5.602, 4.932, 5.877], [1.937, 6.441, 5.635], [1.152, 7.292, 9.684], [5.473, 0.71, 6.525], [6.329, 5.392, 11.806], [7.048, 4.171, 7.929], [7.252, 6.692, 12.108], [9.766, 10.467, 7.641], [9.286, 0.459, 10.141], [5.581, 8.03, 9.794], [3.631, 9.644, 9.259], [2.903, 0.592, 9.31], [4.856, 3.306, 9.232], [9.833, 6.972, 11.541], [3.003, 5.303, 5.097], [2.064, 6.485, 7.26], [8.802, 10.468, 12.718], [6.952, 4.032, 12.503], [2.067, 3.373, 9.275], [4.738, 5.649, 12.159], [3.913, 1.186, 6.369], [8.349, 7.637, 11.348], [6.402, 3.792, 9.364], [4.918, 9.936, 11.554], [1.865, 5.876, 11.761], [9.46, 9.825, 6.151], [6.437, 5.173, 10.207], [7.665, 1.368, 7.982], [1.809, 9.397, 5.892], [8.081, 7.779, 9.74], [6.841, 5.403, 6.874], [6.835, 9.361, 7.901], [8.238, 9.105, 12.053], [0.547, 3.317, 9.857], [6.793, 7.977, 8.756], [0.389, 10.054, 5.367], [3.007, 0.001, 5.659], [4.306, 0.907, 11.93], [3.948, 2.685, 5.65], [3.474, 4.137, 8.972], [1.074, 7.456, 8.095], [0.328, 6.162, 5.33], [9.141, 1.09, 8.657], [9.542, 6.713, 6.208], [10.394, 0.111, 12.339], [3.537, 4.511, 7.423], [3.55, 1.395, 10.568], [5.51, 1.933, 12.217], [0.056, 4.834, 10.146], [3.166, 1.264, 7.814], [1.465, 8.93, 7.455], [0.497, 2.385, 11.196], [3.472, 7.779, 11.16], [2.218, 7.992, 5.13], [4.867, 9.935, 15.7], [6.97, 2.496, 11.893], [8.254, 5.712, 6.094], [1.369, 0.321, 9.844], [6.946, 0.243, 7.031], [0.22, 0.802, 10.9], [8.548, 8.71, 24.276], [1.544, 2.212, 22.708], [6.793, 4.616, 24.703], [6.796, 0.802, 23.188], [8.542, 2.214, 22.705], [3.295, 0.802, 23.191], [3.356, 5.043, 19.377], [6.718, 3.578, 20.791], [1.544, 7.46, 22.691], [-0.204, 9.854, 24.708], [3.016, 1.301, 17.432], [6.799, 9.858, 24.709], [8.546, 4.933, 22.888], [5.046, 8.711, 24.28], [5.044, 10.187, 22.899], [-0.203, 6.048, 23.171], [1.895, 3.486, 18.832], [5.294, 9.071, 18.702], [3.292, 9.858, 24.714], [8.576, 1.2, 19.262], [8.551, 7.46, 22.688], [1.546, 3.466, 24.289], [5.045, 3.469, 24.284], [6.793, 2.172, 24.66], [1.666, 2.392, 20.658], [8.544, 3.467, 24.287], [8.547, 10.187, 22.892], [7.45, 0.315, 17.033], [3.416, 10.405, 19.023], [1.23, 8.699, 16.73], [3.297, 2.17, 24.664], [-0.336, 6.32, 20.756], [5.021, 7.688, 20.538], [-0.204, 0.801, 23.187], [8.577, 2.662, 20.624], [8.588, 9.126, 19.015], [-0.204, 7.412, 24.647], [8.472, 7.671, 20.548], [-0.204, 4.61, 24.704], [0.014, 4.825, 19.037], [5.154, 0.983, 19.104], [8.671, 10.196, 14.35], [5.046, 4.934, 22.883], [6.798, 7.418, 24.642], [5.041, 2.213, 22.704], [1.547, 4.931, 22.89], [1.454, 7.658, 20.491], [6.796, 6.051, 23.169], [1.438, 0.966, 19.196], [3.297, 4.615, 24.705], [4.972, 6.261, 19.112], [1.545, 8.709, 24.279], [-0.168, 1.116, 21.124], [6.92, 10.378, 19.369], [-0.209, 2.167, 24.661], [-0.004, 3.584, 20.681], [4.7, 2.459, 15.707], [3.305, 6.352, 21.052], [5.048, 7.464, 22.69], [3.332, 1.029, 20.964], [6.302, 4.579, 16.684], [1.562, 6.879, 15.992], [-0.889, 8.789, 16.455], [8.57, 4.2, 19.203], [3.299, 7.417, 24.642], [-0.022, 3.372, 17.48], [5.091, 2.368, 20.626], [1.546, 10.185, 22.895], [6.814, 6.33, 21.046], [3.396, 3.623, 20.854], [3.296, 6.05, 23.17], [-0.304, 10.317, 19.545], [8.603, 7.316, 17.091], [6.784, 1.057, 21.066], [3.2, 0.845, 15.141], [3.492, 4.827, 17.073], [1.043, 8.889, 18.798], [5.043, 8.597, 16.778], [1.574, 2.272, 15.65], [7.751, 6.774, 18.754], [8.869, 0.431, 16.036], [-0.039, 0.566, 17.244], [6.749, 5.076, 19.366], [3.019, 4.79, 14.393], [8.942, 2.051, 15.596], [8.244, 6.375, 15.768], [1.209, 2.083, 17.32], [3.056, 7.42, 13.719], [3.25, 8.818, 20.394], [1.812, 9.969, 15.462], [3.39, 0.861, 13.24], [3.033, 6.359, 15.025], [3.225, 8.892, 17.51], [5.034, 3.577, 18.827], [4.865, 3.685, 16.931], [-0.5, 6.409, 17.757], [4.589, 7.034, 15.977], [-0.236, 8.86, 20.958], [1.683, 6.124, 19.13], [6.802, 8.279, 16.796], [6.734, 8.889, 20.769]]}, "run_times": ["melt and quench of 2 cells with the learned potential PET-MAD, 64 runs (173 atoms): 3,276 to 6,754 s each on 4 vCPUs (AMD EPYC).", "r²SCAN relaxation, 128 runs (173 atoms): 110 to 1,056 s each on 16 vCPUs (AMD EPYC, Intel Xeon).", "HSE06 single point, 4 runs (173 atoms): 512 to 878 s each on 16 vCPUs (AMD EPYC, Intel Xeon)."]}